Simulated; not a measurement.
{"material": "amorphous SiO₂/largely crystalline HfO₂ with an oxide layer of 50% Nb and 50% Zr, at 10.9×10¹⁴ cations/cm²", "family": "thinner and thicker dipole layers between amorphous silica and largely crystalline hafnia", "design": {"dopant": "Zr", "codopant": "Nb", "share": 50, "cations": 12}, "added_cations_1e14_per_cm2": {"Nb": 5.44, "Zr": 5.44}, "method": "Learned potentials made this structure. NEP89 quenched the two films, and PET-MAD relaxed them, and then, with every mass set to 25 u, melted the middle of the stack at 5000 K, held it at 3200 K for 4.5 ps, cooled it to 1400 K in 9 ps and then to 100 K, and relaxed it. r²SCAN at 500 eV (PAW, Γ point, dipole correction) then relaxed it for up to 12 steps, towards 0.12 eV/Å. Atoms tagged 0 stayed where the potentials put them, and those tagged 2 moved as one body. The undoped stacks' and crystalline oxides' values were calculated beforehand in the DFT code, with the same PAW files. A threshold shift is the vacuum step of a blank, which is the same stack with a layer of HfO₂, less this stack's. The blank's layer has as many cations as this one. What HSE06 adds to the blank is taken from a blank with eight. No cell was tested for whether bonds still join the silica to the hafnia.", "check_against_measurements": "At this dose the method failed its check. With La, Al and Y, mean shifts from the blank were 0.37 V off, where predicting no shift gives 0.29, though the three came out in the measured order. From the stack with no layer, which wasn't the check's zero, they were 0.20 V off. The measured values were interpolated or scaled from other doses, and the other elements and quantities are unchecked at this one. No measured shift was compared for Nb. No measured shift was compared for Zr.", "limits": "There is no silicon channel, gate metal or fixed charge, and the layer was put at the interface by hand. The potentials have no explicit long-range electrostatics. PET-MAD's energies favour large dipoles more than r²SCAN's do, so it probably exaggerates differences between layers. The slab's free faces can set its gap. The melt's height is fixed by an assumed volume for each oxide, which the added thickness mostly repeats.", "note": "This is one small glass. Its step scatters from glass to glass by 0.6 to 1.2 V, depending on the layer, so only the mean of many is a prediction. A state's shares are as the DFT code divides it among the atoms, and another division would give other shares.", "zero_of_the_shifts": "The blank only adds HfO₂ to HfO₂, which should shift nothing, yet its vacuum step lies 0.41 ± 0.05 V from that of the stack with no layer, for an unknown cause. So the zero of these shifts is unsure by about that much, and those from the blank were mostly more negative than the measured ones. This layer's mean shift is negative from the blank and positive from the stack with no layer, so the calculation doesn't show which way it moves a threshold.", "threshold_shift_of_all_cells_V": {"mean": -0.252, "standard_error": 0.07, "cells": 127, "mean_from_the_stack_with_no_layer": 0.148}, "r2SCAN": {"vacuum_step_hafnia_less_silica_eV": -0.508, "slab_gap_eV": 2.673, "highest_filled_state_shares": {"O": 0.95, "Si": 0.01, "Hf": 0.03, "Nb": 0.01, "Zr": 0.01}, "lowest_empty_state_shares": {"O": 0.33, "Si": 0.02, "Hf": 0.0, "Nb": 0.65, "Zr": 0.0}, "threshold_shift_V": -0.634, "largest_force_left_eV_per_angstrom": 0.179, "dopants": {"Nb": {"effective_coordination_number": 4.84, "oxygen_bond_angstrom": 1.923, "share_of_its_oxygens_on_Si": 0.2, "share_of_its_oxygens_on_Hf": 0.36}, "Zr": {"effective_coordination_number": 5.65, "oxygen_bond_angstrom": 2.09, "share_of_its_oxygens_on_Si": 0.16, "share_of_its_oxygens_on_Hf": 0.61}}, "Si_O_Si_bridges": 43, "oxygens_on_one_Si": 10, "O_O_bonds": 0}, "structure_from_the_learned_potentials": {"cell_angstrom": [10.5, 10.5, 31.0], "elements": "O O O O O O Si O Si Si Si O O O O O Si Si Si O O O O O O Si Si Si O O O Si O O O O Si O O O O Si O O O O Si Si O O Si Si O O Si O O O O O Si Si Si Si O O O Si O O O Si O O Hf O O Hf O Hf O O O Hf O Hf O O O O Hf O Hf Hf Hf Hf O O O O O O Hf O O O Hf O Hf O O O O Hf O O Hf Hf O O O Hf O O Hf O Hf O O O Hf Hf O O O Hf Hf O O O O Hf O O O O O O Nb O O O Zr Zr O Zr O O O O Nb O O Nb O Nb O O Zr Zr O O O O Nb O O O Zr O O O Nb", "tags": "101110011011010001010010011000100001011110010000100011110011111001010101211122122221221112212111211211222111121122221212211221122111221221112221111111111111111111111111111111111111111", "positions_angstrom": [[8.004, 2.489, 10.109], [5.072, 6.774, 6.566], [5.814, 5.864, 9.902], [5.13, 8.852, 13.837], [0.556, 8.373, 12.061], [7.881, 7.636, 6.229], [1.552, 8.604, 6.572], [6.304, 8.413, 10.972], [4.169, 5.852, 9.876], [4.148, 9.952, 6.404], [7.087, 9.908, 11.304], [3.9, 7.396, 10.366], [2.979, 3.093, 6.474], [3.471, 4.656, 14.069], [3.766, 5.393, 8.296], [9.77, 1.144, 8.661], [4.413, 2.364, 6.705], [4.712, 1.418, 11.584], [8.202, 1.289, 9.065], [3.63, 4.888, 11.113], [1.189, 4.68, 8.055], [5.832, 3.13, 6.397], [2.896, 9.295, 11.908], [2.469, 7.542, 7.436], [9.342, 5.638, 5.508], [0.713, 6.79, 11.702], [2.158, 1.41, 13.292], [9.357, 4.074, 5.955], [6.7, 7.83, 8.421], [0.802, 9.751, 7.435], [1.004, 6.573, 10.086], [0.252, 5.694, 8.916], [4.373, 0.968, 5.857], [9.897, 6.681, 7.916], [2.63, 5.498, 5.973], [8.218, 6.882, 10.321], [3.447, 0.871, 8.858], [5.689, 0.106, 11.852], [0.821, 9.848, 10.007], [5.682, 2.671, 11.283], [9.849, 6.007, 12.099], [7.42, 2.819, 6.677], [1.883, 1.278, 8.675], [5.216, 6.677, 15.885], [0.444, 3.66, 5.867], [4.423, 2.023, 8.293], [1.805, 4.212, 6.598], [0.62, 0.262, 8.674], [8.144, 9.774, 12.462], [3.784, 10.035, 7.997], [9.432, 7.019, 6.376], [6.34, 7.835, 6.843], [1.501, 2.682, 13.973], [9.7, 4.794, 9.782], [6.728, 7.184, 9.863], [1.883, 6.148, 12.591], [8.34, 2.939, 5.269], [7.462, 1.465, 7.61], [8.183, 8.093, 18.525], [3.808, 0.804, 10.399], [3.338, 5.446, 12.665], [8.836, 5.517, 10.944], [7.35, 2.522, 14.375], [3.541, 6.37, 7.021], [8.438, 3.956, 7.353], [7.605, 10.476, 9.876], [2.795, 9.296, 5.699], [7.262, 3.071, 11.422], [5.598, 9.187, 6.279], [1.162, 0.667, 12.201], [0.24, 7.899, 5.832], [1.323, 9.699, 11.528], [7.732, 2.921, 23.713], [8.281, 6.311, 16.385], [2.364, 6.327, 21.583], [2.633, 5.786, 16.755], [7.731, 9.922, 23.714], [3.893, 1.167, 24.21], [5.999, 3.416, 14.606], [1.227, 6.416, 25.305], [7.775, 1.169, 25.67], [10.259, 6.418, 23.912], [10.258, 2.918, 23.914], [7.507, 2.932, 21.632], [2.522, 4.667, 25.682], [1.228, 2.916, 25.306], [0.61, 9.495, 20.864], [1.136, 1.225, 22.07], [3.682, 1.247, 22.003], [7.775, 4.668, 25.668], [6.482, 2.915, 25.3], [6.43, 8.207, 21.691], [9.145, 4.667, 24.198], [2.347, 2.24, 18.303], [7.965, 3.075, 17.294], [7.444, 9.937, 21.568], [0.081, 1.166, 25.726], [3.672, 4.664, 22.054], [6.368, 1.205, 21.916], [5.335, 1.166, 25.731], [7.18, 0.959, 14.684], [0.085, 7.141, 17.826], [1.228, 9.915, 25.306], [0.081, 4.668, 25.728], [2.481, 6.42, 23.724], [8.881, 10.062, 19.867], [4.934, 4.666, 20.386], [6.314, 4.724, 21.898], [2.224, 2.892, 21.605], [10.258, 9.916, 23.915], [2.123, 0.598, 19.63], [6.428, 10.451, 19.813], [5.006, 9.916, 23.918], [6.482, 6.415, 25.299], [2.522, 1.17, 25.683], [5.334, 8.165, 25.731], [7.286, 9.854, 18.153], [9.145, 1.167, 24.198], [0.894, 2.657, 19.921], [2.48, 2.921, 23.723], [7.732, 6.42, 23.713], [7.39, 6.49, 21.613], [3.145, 8.137, 22.067], [2.523, 8.169, 25.68], [3.894, 8.166, 24.209], [8.942, 8.14, 21.894], [9.824, 8.128, 20.018], [5.335, 4.666, 25.731], [7.774, 8.168, 25.668], [3.367, 5.995, 19.792], [2.448, 10.007, 21.518], [10.301, 0.98, 20.593], [0.08, 8.165, 25.728], [5.006, 2.916, 23.918], [1.113, 4.582, 21.694], [6.482, 9.915, 25.3], [9.146, 8.166, 24.198], [0.981, 2.814, 16.93], [8.918, 1.041, 22.102], [6.128, 3.012, 20.021], [5.006, 6.415, 23.917], [3.893, 4.666, 24.21], [2.48, 9.922, 23.724], [1.113, 8.195, 15.647], [8.443, 3.14, 15.409], [1.108, 4.806, 18.801], [2.414, 8.322, 18.566], [9.216, 7.997, 14.6], [9.984, 6.893, 15.902], [4.246, 1.174, 18.278], [0.285, 5.38, 15.238], [0.881, 6.884, 20.403], [8.395, 9.848, 14.503], [10.105, 4.433, 20.221], [7.839, 2.521, 12.809], [7.698, 6.086, 18.285], [8.884, 4.594, 22.04], [7.076, 9.18, 15.998], [3.648, 1.777, 12.718], [2.448, 0.195, 14.326], [1.407, 9.972, 15.7], [3.547, 9.214, 16.202], [5.356, 9.069, 17.81], [3.494, 9.809, 18.336], [4.433, 6.666, 12.813], [5.226, 8.501, 15.805], [6.23, 6.076, 19.716], [7.599, 4.645, 11.467], [1.707, 3.952, 15.546], [4.953, 1.286, 20.318], [8.953, 2.686, 20.224], [8.938, 4.444, 18.332], [3.51, 3.366, 16.613], [8.819, 6.24, 20.091], [4.487, 8.371, 12.08], [3.526, 3.071, 19.951], [7.887, 1.158, 17.627], [4.065, 9.784, 20.188], [4.899, 4.543, 15.813], [6.384, 4.357, 17.291], [1.945, 0.335, 17.287], [10.158, 0.023, 15.255], [1.925, 6.381, 18.329]]}, "structure_after_r2SCAN": {"cell_angstrom": [10.5, 10.5, 31.0], "elements": "O O O O O O Si O Si Si Si O O O O O Si Si Si O O O O O O Si Si Si O O O Si O O O O Si O O O O Si O O O O Si Si O O Si Si O O Si O O O O O Si Si Si Si O O O Si O O O Si O O Hf O O Hf O Hf O O O Hf O Hf O O O O Hf O Hf Hf Hf Hf O O O O O O Hf O O O Hf O Hf O O O O Hf O O Hf Hf O O O Hf O O Hf O Hf O O O Hf Hf O O O Hf Hf O O O O Hf O O O O O O Nb O O O Zr Zr O Zr O O O O Nb O O Nb O Nb O O Zr Zr O O O O Nb O O O Zr O O O Nb", "tags": "101110011011010001010010011000100001011110010000100011110011111001010101211122122221221112212111211211222111121122221212211221122111221221112221111111111111111111111111111111111111111", "positions_angstrom": [[8.022, 2.402, 10.199], [5.072, 6.774, 6.566], [5.842, 5.759, 9.852], [5.132, 8.687, 13.678], [0.546, 8.312, 12.05], [7.881, 7.636, 6.229], [1.552, 8.604, 6.572], [6.288, 8.322, 10.895], [4.193, 5.748, 9.853], [4.148, 9.952, 6.404], [7.086, 9.816, 11.184], [3.912, 7.286, 10.283], [2.979, 3.093, 6.474], [3.415, 4.407, 13.903], [3.766, 5.393, 8.296], [9.77, 1.144, 8.661], [4.413, 2.364, 6.705], [4.748, 1.338, 11.593], [8.202, 1.289, 9.065], [3.61, 4.757, 11.022], [1.189, 4.68, 8.055], [5.832, 3.13, 6.397], [2.896, 9.172, 11.737], [2.469, 7.542, 7.436], [9.342, 5.638, 5.508], [0.709, 6.732, 11.689], [2.168, 1.201, 13.204], [9.357, 4.074, 5.955], [6.7, 7.83, 8.421], [0.802, 9.751, 7.435], [1.0, 6.567, 10.069], [0.252, 5.694, 8.916], [4.373, 0.968, 5.857], [9.897, 6.681, 7.916], [2.63, 5.498, 5.973], [8.215, 6.788, 10.298], [3.447, 0.871, 8.858], [5.729, 0.027, 11.762], [0.785, 9.749, 9.928], [5.708, 2.613, 11.351], [9.858, 5.937, 12.082], [7.42, 2.819, 6.677], [1.883, 1.278, 8.675], [5.192, 6.214, 15.64], [0.444, 3.66, 5.867], [4.423, 2.023, 8.293], [1.805, 4.212, 6.598], [0.62, 0.262, 8.674], [8.184, 9.588, 12.284], [3.784, 10.035, 7.997], [9.432, 7.019, 6.376], [6.34, 7.835, 6.843], [1.448, 2.463, 13.818], [9.712, 4.756, 9.756], [6.735, 7.092, 9.824], [1.894, 6.067, 12.526], [8.34, 2.939, 5.269], [7.462, 1.465, 7.61], [8.061, 7.456, 18.195], [3.826, 0.8, 10.385], [3.313, 5.294, 12.583], [8.841, 5.433, 10.944], [7.155, 2.165, 14.446], [3.541, 6.37, 7.021], [8.438, 3.956, 7.353], [7.59, 10.419, 9.766], [2.795, 9.296, 5.699], [7.291, 2.978, 11.542], [5.598, 9.187, 6.279], [1.189, 0.571, 12.047], [0.24, 7.899, 5.832], [1.324, 9.59, 11.432], [7.652, 2.25, 23.307], [8.117, 5.82, 16.058], [2.293, 5.637, 21.199], [2.655, 5.32, 16.449], [7.651, 9.251, 23.307], [3.813, 0.496, 23.804], [5.761, 3.011, 14.51], [1.148, 5.745, 24.899], [7.696, 0.498, 25.264], [10.18, 5.747, 23.505], [10.179, 2.247, 23.507], [7.453, 2.248, 21.215], [2.443, 3.996, 25.275], [1.148, 2.245, 24.9], [0.527, 8.84, 20.433], [1.018, 0.569, 21.67], [3.576, 0.584, 21.646], [7.695, 3.998, 25.262], [6.403, 2.245, 24.894], [6.297, 7.62, 21.361], [9.065, 3.996, 23.792], [2.242, 1.628, 17.931], [7.553, 2.345, 17.657], [7.362, 9.294, 21.195], [0.002, 0.496, 25.32], [3.637, 4.024, 21.624], [6.246, 0.604, 21.542], [5.256, 0.495, 25.325], [6.982, 0.567, 14.446], [-0.03, 6.694, 17.536], [1.149, 9.245, 24.9], [0.001, 3.997, 25.321], [2.402, 5.749, 23.318], [8.786, 9.396, 19.508], [4.889, 4.012, 19.904], [6.272, 3.993, 21.408], [2.133, 2.223, 21.217], [10.178, 9.245, 23.508], [2.098, -0.003, 19.342], [6.342, 9.849, 19.479], [4.926, 9.246, 23.512], [6.402, 5.744, 24.893], [2.443, 0.499, 25.276], [5.255, 7.494, 25.325], [7.195, 9.21, 17.845], [9.066, 0.496, 23.792], [0.779, 2.045, 19.53], [2.4, 2.25, 23.316], [7.653, 5.749, 23.307], [7.242, 5.913, 21.23], [3.049, 7.458, 21.654], [2.443, 7.498, 25.274], [3.815, 7.495, 23.802], [8.818, 7.506, 21.515], [9.73, 7.462, 19.596], [5.255, 3.995, 25.325], [7.695, 7.497, 25.261], [3.245, 5.301, 19.37], [2.353, 9.331, 21.15], [10.231, 0.308, 20.166], [0.001, 7.494, 25.322], [4.926, 2.245, 23.512], [1.056, 3.924, 21.263], [6.402, 9.244, 24.894], [9.066, 7.495, 23.791], [0.832, 2.118, 16.608], [8.83, 0.458, 21.665], [6.133, 2.312, 19.442], [4.927, 5.745, 23.51], [3.813, 3.995, 23.803], [2.4, 9.252, 23.318], [0.971, 7.738, 15.295], [8.003, 2.622, 15.729], [0.916, 4.226, 18.234], [2.293, 7.716, 18.335], [9.039, 7.64, 14.387], [9.8, 6.469, 15.63], [4.147, 0.528, 17.884], [0.115, 4.955, 15.006], [0.768, 6.167, 20.022], [8.269, 9.531, 14.327], [9.999, 3.815, 19.791], [7.839, 2.439, 12.946], [7.469, 5.495, 17.917], [8.873, 3.804, 21.602], [6.957, 8.702, 15.752], [3.685, 1.588, 12.747], [2.39, -0.074, 14.182], [1.281, 9.508, 15.388], [3.392, 8.68, 15.924], [5.223, 8.472, 17.524], [3.35, 9.209, 18.01], [4.411, 6.518, 12.717], [5.123, 8.029, 15.572], [6.061, 5.6, 19.459], [7.635, 4.554, 11.515], [1.49, 3.532, 15.488], [4.819, 0.603, 19.969], [8.767, 1.987, 19.604], [8.713, 3.914, 18.042], [3.304, 2.861, 16.483], [8.676, 5.627, 19.757], [4.474, 8.231, 11.971], [3.468, 2.41, 19.59], [7.869, 0.438, 17.312], [4.008, 9.152, 19.861], [4.672, 4.144, 15.684], [6.029, 3.925, 17.293], [1.727, -0.305, 17.075], [10.081, -0.352, 14.961], [1.828, 5.824, 18.012]]}, "run_times": ["melt and quench of 2 cells with the learned potential PET-MAD, 64 runs (183 atoms): 2,606 to 5,944 s each on 4 vCPUs (AMD EPYC, Intel Xeon).", "r²SCAN relaxation, 127 runs (183 atoms): 111 to 763 s each on 16 vCPUs (AMD EPYC, Intel Xeon).", "HSE06 single point, 4 runs (183 atoms): 611 to 882 s each on 16 vCPUs (AMD EPYC, Intel Xeon)."]}